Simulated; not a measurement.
{"formula": "NiCu3", "space_group": "Cmmm", "property": "electric field gradients and quadrupole couplings", "method": {"name": "r²SCAN", "program": "our DFT code", "known_error": "In our tests on 74 crystals, none a known magnet or with a U, 83 quadrupole couplings lay typically 10% from the measured ones, but small ones can be far off, and in four salts with nearly degenerate d orbitals Fe's Mössbauer splittings were mostly 1.6 to 3 times too large."}, "notes": ["The gradients are for atoms at rest. Vzz is the tensor's principal value of largest size. A coupling is the size of eQVzz/h, for the isotope's tabulated quadrupole moment Q (Stone, IAEA, INDC(NDS)-0833, 2021). A site's number counts its element's sites in the structure's order.", "The gradient at Ni is less sure than the known error says. In our repeats of gradients over 0.3 × 10²¹ V/m² that passed our other checks, our DFT code's and VASP's sizes differed by over a quarter at 17 of 48 sites of Ni and 12 of 44 of Ir, against 4% of all others.", "The gradients are those of the magnetic state, whose order, uneven filling of the orbitals or slight distortion can give a site a gradient or an asymmetry that the structure's symmetry forbids. Where it makes a site's atoms differ, the largest is given. An NQR line leaves out the hyperfine field of that order, which would split it."], "caution": "Some of these results are doubtful; see the notes after them.", "values": {"sites": {"Ni": {"Vzz_1e21_V_per_m2": -3.94, "asymmetry": 0.27, "isotope": "61Ni", "quadrupole_coupling_size_MHz": 15.4, "highest_NQR_line_MHz": 7.82}, "Cu1": {"Vzz_1e21_V_per_m2": 0.25, "asymmetry": 0.79, "Vzz_axis": "along b", "isotope": "63Cu", "quadrupole_coupling_size_MHz": 1.34, "highest_NQR_line_MHz": 0.738}, "Cu2": {"Vzz_1e21_V_per_m2": 0.12, "asymmetry": 0.83, "Vzz_axis": "along a (towards a neighbouring Cu)", "isotope": "63Cu", "quadrupole_coupling_size_MHz": 0.622, "highest_NQR_line_MHz": 0.345}}}, "structure": {"cell": {"a": 2.638, "b": 4.118, "c": 8.248}, "sites": [["Ni", "2a", 0, 0, 0], ["Cu", "2d", 0, 0, 0.5], ["Cu", "4l", 0, 0.5, 0.2471]], "relaxed_in": "r²SCAN", "starting_structure": "a calculated one from the Materials Project"}, "ground_state": {"method": "r²SCAN", "program": "our DFT code", "energy_above_hull_meV_per_atom": 61, "magnetic_order": "ferromagnetic", "kind_of_order_is_decided_in_this_method": false}, "notes_on_the_results": {"notes": ["At Cu1, a coarser mesh of k-points changes the gradient by 9%.", "At Cu2, a coarser mesh of k-points changes the gradient by 11%.", "By Löwdin's projections, Cu1's d orbitals hold 9.80 electrons, and dxy + dx²−y² − (dxz + dyz)/2 − dz² is 0.00, with z along the axis of Vzz; Cu2's d orbitals hold 9.79 electrons, and dxy + dx²−y² − (dxz + dyz)/2 − dz² is +0.01, with z along the axis of Vzz. These counts move charge from anions to cations, so they compare only between sites with like neighbours, and to about 0.03 electron. A positive imbalance makes Vzz more positive, but uneven p orbitals, which aren't counted, often outweigh it.", "At Ni, a coarser mesh of k-points may change the gradient by up to a quarter, or by 0.04 × 10²¹ V/m² where it is small.", "Where the asymmetry is near 1, Vzz's sign and axis say little.", "The remaining notes are on the crystal's structure and ground state.", "Another structure of this formula, one built by analogy with a form of PdCu₃, in space group P4/mmm, lies 36 meV per atom below the crystal.", "The magnetic order is undecided, since the lowest states are too close to rank with confidence. DFT often gives a metal weak moments that the real one lacks, so this one's may not be real."]}, "run_times": {"this_property": ["Our DFT code, r²SCAN single point with electric field gradients, 2 runs (4 atoms, spin-polarised): 66 s (9,216 k-points) and 2.6 min (21,952 k-points) on 16 vCPUs (AMD EPYC).", "Our DFT code, r²SCAN single point (4 atoms, 4,608 k-points, spin-polarised): 53 s on 16 vCPUs (AMD EPYC).", "Together these used 74 vCPU-minutes."]}}